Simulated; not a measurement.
{"formula": "DyBi2O4I", "space_group": "P4/mmm", "property": "point defect", "of": {"defect": "Sn on Bi's site"}, "method": {"name": "r²SCAN supercell at one k-point, searched from several starting structures in PBEsol, corrected for its size, and set against HSE06's band edges", "program": "VASP 6.6.1, with our DFT code for the band edges and the permittivity, and pydefect 0.10.1 for the correction"}, "notes": ["Charges from +1 to −1 were calculated, in a supercell of 64 atoms whose images lie 11.1 Å apart. There, at one mean-value k-point, away from Γ, VASP relaxed eight defect structures with PBEsol, and then, with r²SCAN, the best at each charge that the defect held. A relaxation stops, often at its first step in the second functional, once it is predicted to gain under 4 meV more in the first or 8 meV in the second, and that gain is counted. One that runs out of steps may have up to 50 meV left. The size correction (after Kumagai and Oba) uses a static permittivity of 18 to 29 by axis.", "The competing phases have Dy only as trivalent, so a real phase with another valence could raise the defect's least cost.", "I₂ and O₂ are taken as no richer than at 1000 K and 1 bar, and all else is at 0 K.", "Only the nearest neighbours are listed, so longer bonds may be left out.", "The remaining notes are on the crystal's structure and ground state.", "Dy is calculated as trivalent, with its 4f electrons held in the core, so their moment and levels are left out. Its PAW file is pslibrary's, regenerated with an added f projector that was set by agreement with VASP.", "The gap in r²SCAN is typically 20 to 30% too narrow, by our tests.", "With spin–orbit coupling a gap in r²SCAN is usually too narrow, so it needn't be nearer the real one than the gap without.", "The ground state's values with spin–orbit coupling are our DFT code's without it, plus the changes that VASP finds in r²SCAN, since our DFT code can't add it with our PAW files that hold 4f electrons in the core."], "caution": "The crystal's structure or ground state is in some doubt; see the notes after the results.", "values": {"host_band_gap_eV": 2.17, "stable_charges": [1, 0, -1], "transition_levels": [{"charges": "+1/0", "above_valence_band_eV": 0.86, "below_conduction_band_eV": 1.31}, {"charges": "0/-1", "above_valence_band_eV": 1.25, "below_conduction_band_eV": 0.92}], "formation_energy_with_fermi_level_at_valence_band_top_eV": {"+1": 0.74, "0": 1.6, "-1": 2.85}, "formation_energy_with_fermi_level_in_mid_gap_eV": 1.6, "growth_for_these_energies": {"favours_the_defect": "most", "chemical_potentials_from_elements_at_0_K_eV": {"Sn": -1.1, "Bi": 0.0}, "in_equilibrium_with": ["elemental Bi", "I₂ gas at 1000 K and 1 bar", "solid SnO₂ from the Materials Project", "solid Dy₂Sn₂O₇ from the Materials Project"]}, "unpaired_electrons": {"+1": 0, "0": 1, "-1": 0}, "capture_of_a_carrier": {"charge_before": -1, "captures": "hole", "zero_phonon_line_eV": 1.25, "relaxation_energy_eV": 0.67, "mean_phonon_energy_meV": 41, "huang_rhys_factor": 16.5, "classical_barrier_to_nonradiative_capture_eV": 0.12, "emission_peak_if_radiative_eV": 0.58, "emission_width_at_300_K_eV": 0.48}}, "structure": {"cell": {"a": 3.907, "c": 9.677}, "sites": [["Dy", "1a", 0, 0, 0], ["Bi", "2h", 0.5, 0.5, 0.2543], ["O", "4i", 0, 0.5, 0.1414], ["I", "1b", 0, 0, 0.5]], "relaxed_in": "r²SCAN", "starting_structure": "a measured one from the Crystallography Open Database"}, "ground_state": {"method": "r²SCAN", "program": "our DFT code", "energy_above_hull_meV_per_atom": 0, "magnetic_order_without_4f_moments": "none"}, "notes_on_the_results": {"notes": ["Aligned by the mean electrostatic potential, HSE06's valence-band top lies 0.35 eV below r²SCAN's, and its conduction-band bottom 0.10 eV above r²SCAN's, whose gap is 1.72 eV with the supercell's settings. These values leave out spin–orbit coupling, which narrows the ground state's gap by 0.36 eV. The 4f electrons of Dy are held in the core, so any band edge, level or trapping that they would bring is left out. Unless it is said below, a deep level stays put while those edges move, so its depth changes by that edge's shift.", "At a charge of −1, it has 4 O at 2.26 Å, where Bi had 4 O at 2.24 Å. At a charge of 0, with one unpaired electron and 43% of the atoms' spin on one Sn, it has 4 O at 2.14 Å, where Bi had 4 O at 2.24 Å. At a charge of +1, it has 4 O at 2.05 Å, where Bi had 4 O at 2.24 Å, and lies 0.3 Å off the site.", "At a charge of −1 the defect can capture a hole from the valence-band top, which frees 1.25 eV. The atoms then move, by 2.9 amu^½ Å in mass-weighted distance, and give 0.67 eV to phonons, so the emission peaks at 0.58 eV. Of that relaxation, 0.23 eV is the correction for the cell's size, mostly for the ions' polarisation beyond it. The motion and its forces are only those within the cell. By the forces that set off that motion, the phonons' mean energy is 41 meV, and so the Huang–Rhys factor is 17. That makes the band 0.39 eV wide at half its height in the cold, and 0.48 eV at 300 K. The two states' parabolas cross 0.12 eV up, which is the classical barrier to capture without light. Any error in HSE06's gap passes into these energies. Stiff modes rule the phonons' mean energy, so the Huang–Rhys factor is a lower bound. In our tests in GaN, this method's emission peaks were 0.15 to 0.9 eV too low.", "The remaining notes are on the crystal's structure and ground state.", "The ground state's band edges weren't searched for again with spin–orbit coupling, so its gap with that may be too wide."], "on_the_method": {"known_error": "Twenty donors' levels were 0.15 eV from measured ones on average, but the seven deeper than 0.1 eV were 0.4 off and the worst 1.4; formation energies were 0.5 eV off for Schottky and Frenkel pairs, nearly all in halides, and a like calculation of neutral oxygen vacancies was 0.8 eV off."}}, "run_times": {"this_property": ["Our DFT code, r²SCAN single point, 2 runs (8 atoms): 6 s (64 k-points) and 8 s (256 k-points) on 4 vCPUs (AMD EPYC).", "Our DFT code, HSE06 single point with band energies (8 atoms, 64 k-points, bands at 1 k-point): 21 s on 16 vCPUs (AMD EPYC).", "Our DFT code, r²SCAN single point with band energies (8 atoms, 128 k-points, bands at 4 k-points): 7 s on 4 vCPUs (AMD EPYC).", "Our DFT code, r²SCAN DFPT Γ-point phonons, permittivity and Born charges with their ground state (8 atoms, 100 k-points, 400-point k-mesh for the field's response in a reduced basis, 864-point k-mesh for the sum of the electric susceptibility): 1.9 min on 16 vCPUs (AMD EPYC).", "pydefect, finite-size charge corrections, 8 runs: 2 to 3 s each on 4 vCPUs, summing to 17 s.", "Its runs, timed or not, include those on the perfect crystal, and any on an element, but not those behind its hull of competing phases."]}}